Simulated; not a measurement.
{"material": "amorphous SiO₂/largely crystalline HfO₂ with an oxide layer of 75% U and 25% B", "family": "dipole layers between amorphous silica and largely crystalline hafnia", "design": {"dopant": "U", "codopant": "B", "share": 25}, "added_cations_1e14_per_cm2": {"B": 1.81, "U": 5.44}, "method": "Learned potentials made this structure. NEP89 quenched the two films, and PET-MAD relaxed them, and then, with every mass set to 25 u, melted the middle of the stack at 5000 K, held it at 3200 K for 4.5 ps, cooled it to 1400 K in 9 ps and then to 100 K, and relaxed it. r²SCAN at 500 eV (PAW, Γ point, dipole correction) then relaxed it for up to 12 steps, towards 0.12 eV/Å. Atoms tagged 0 stayed where the potentials put them, and those tagged 2 moved as one body. The undoped stacks' and crystalline oxides' values were calculated beforehand in the DFT code, with the same PAW files. A threshold shift is the vacuum step of a blank, which is the same stack with a layer of HfO₂, less this stack's.", "check_against_measurements": "This method missed its check: for six elements, differences between mean shifts were 0.32 V off, where 0.25 was allowed and predicting no change gives 0.44. That supports a large change's direction, and not its size. The other quantities are unchecked. No measured shift was compared for B. No measured shift was compared for U.", "limits": "There is no silicon channel, gate metal or fixed charge, and the layer was put at the interface by hand. The potentials have no explicit long-range electrostatics. PET-MAD's energies favour large dipoles more than r²SCAN's do, so it probably exaggerates differences between layers. The slab's free faces can set its gap. The melt's height is fixed by an assumed volume for each oxide, which the added thickness mostly repeats.", "note": "This is one small glass. Its step scatters from glass to glass by 0.6 to 1.2 V, depending on the layer, so only the mean of many is a prediction. A state's shares are as the DFT code divides it among the atoms, and another division would give other shares.", "zero_of_the_shifts": "The blank only adds HfO₂ to HfO₂, which should shift nothing, yet its vacuum step lies 0.26 ± 0.05 V from that of the stack with no layer, for an unknown cause. So the zero of these shifts is unsure by about that much, and those from the blank were mostly more negative than the measured ones.", "threshold_shift_of_all_cells_V": {"mean": -0.336, "standard_error": 0.064, "cells": 117, "mean_from_the_stack_with_no_layer": -0.076}, "r2SCAN": {"vacuum_step_hafnia_less_silica_eV": -1.976, "slab_gap_eV": 0.774, "highest_filled_state_shares": {"Si": 0.04, "O": 0.95, "Hf": 0.0, "U": 0.0, "B": 0.01}, "lowest_empty_state_shares": {"Si": 0.0, "O": 0.11, "Hf": 0.0, "U": 0.89, "B": 0.0}, "threshold_shift_V": 0.35, "largest_force_left_eV_per_angstrom": 0.113, "dopants": {"B": {"effective_coordination_number": 3.44, "oxygen_bond_angstrom": 1.412, "share_of_its_oxygens_on_Si": 0.57, "share_of_its_oxygens_on_Hf": 0.29}, "U": {"effective_coordination_number": 4.31, "oxygen_bond_angstrom": 1.991, "share_of_its_oxygens_on_Si": 0.12, "share_of_its_oxygens_on_Hf": 0.54}}, "Si_O_Si_bridges": 43, "oxygens_on_one_Si": 10, "O_O_bonds": 0}, "structure_from_the_learned_potentials": {"cell_angstrom": [10.5, 10.5, 30.0], "elements": "Si Si O O Si O O Si O Si Si Si O O O O Si Si O O O O Si O O O O O Si O Si O O O O O Si O Si O Si O O O O O O O O O Si O Si Si Si Si O Si O O O O O Si Si O O O O O O Si O O O O O O Hf O O O O O Hf O O Hf O Hf O O Hf O O O Hf Hf O Hf Hf O O Hf O O O O Hf Hf O Hf Hf Hf O O O O Hf O O O O O O O Hf O Hf Hf O O Hf O O O O Hf Hf Hf O Hf O O O O O O O O O O O U O U O O U O U U O O O O O B U O O B O", "tags": "10011110111001011101001010100101101010011100011111101000111000010011101011221221211222222111112112122221121222212121111222111111212221212121112211111111111111111111111111111", "positions_angstrom": [[8.921, 6.481, 13.843], [10.06, 7.42, 6.257], [2.42, 7.739, 7.395], [3.798, 8.262, 9.739], [9.819, 9.498, 13.724], [0.63, 3.431, 9.411], [6.301, 5.501, 10.126], [6.4, 3.985, 6.803], [5.991, 0.193, 10.821], [2.473, 1.502, 11.949], [7.58, 1.23, 13.687], [7.18, 6.887, 5.95], [9.618, 8.591, 7.309], [4.093, 1.45, 12.214], [2.889, 2.609, 8.319], [0.735, 9.394, 9.729], [0.473, 3.394, 11.03], [7.604, 4.698, 9.563], [6.654, 5.325, 5.861], [0.156, 4.909, 11.474], [2.307, 5.9, 5.6], [6.117, 7.909, 5.22], [4.987, 5.209, 11.011], [0.992, 3.598, 6.793], [4.064, 4.339, 9.978], [8.722, 7.001, 5.391], [10.375, 7.358, 10.798], [6.251, 1.048, 8.367], [8.091, 9.01, 7.673], [10.259, 7.489, 17.055], [3.432, 8.661, 8.245], [2.181, 0.738, 10.569], [1.868, 0.944, 13.339], [0.709, 1.144, 8.241], [5.189, 4.366, 12.378], [4.889, 4.062, 7.373], [9.577, 6.018, 11.035], [2.571, 5.163, 8.074], [4.986, 8.916, 5.845], [2.179, 8.153, 11.729], [1.579, 0.139, 9.181], [0.068, 9.464, 12.323], [0.806, 8.001, 5.353], [0.138, 6.085, 7.018], [6.625, 2.439, 6.222], [7.636, 2.149, 12.407], [8.283, 1.267, 10.213], [8.558, 6.265, 12.299], [9.869, 2.374, 11.548], [8.814, 5.775, 9.646], [3.735, 8.068, 11.336], [2.778, 10.134, 8.238], [0.747, 8.616, 11.145], [1.266, 2.675, 8.128], [3.678, 4.028, 8.44], [6.469, 0.862, 6.742], [4.356, 6.607, 11.573], [5.175, 0.207, 12.187], [7.73, 5.992, 14.835], [7.447, 4.266, 8.002], [7.717, 10.283, 6.686], [4.834, 8.659, 7.451], [3.55, 8.438, 5.158], [7.084, 0.417, 9.648], [1.484, 5.181, 6.848], [7.299, 7.582, 7.436], [3.318, 6.302, 18.586], [7.728, 9.491, 9.164], [10.223, 5.569, 14.238], [5.354, 0.035, 5.817], [4.459, 9.24, 12.22], [2.321, 7.546, 5.78], [2.619, 10.013, 18.979], [7.568, 4.401, 21.195], [3.582, 4.35, 24.791], [6.027, 7.844, 24.838], [7.668, 0.7, 21.192], [6.347, 6.092, 23.026], [7.464, 0.845, 23.306], [4.638, 4.008, 19.893], [3.626, 6.089, 22.83], [10.156, 0.9, 20.875], [2.869, 7.846, 21.088], [8.88, 9.592, 22.829], [7.464, 4.344, 23.312], [8.834, 7.845, 24.787], [3.58, 0.845, 24.781], [2.215, 7.842, 23.308], [6.022, 0.84, 24.831], [8.842, 2.507, 16.771], [5.464, 9.233, 20.14], [8.947, 0.377, 16.941], [9.181, 9.416, 20.707], [7.769, 7.693, 17.265], [8.828, 0.847, 24.783], [9.62, 4.481, 16.642], [1.62, 1.004, 15.282], [10.128, 6.092, 24.415], [10.284, 7.712, 20.811], [2.215, 4.344, 23.312], [4.88, 9.59, 24.41], [6.346, 2.595, 23.024], [1.1, 9.593, 23.028], [6.476, 4.486, 19.481], [3.602, 0.316, 15.754], [6.026, 4.34, 24.842], [10.085, 4.251, 20.63], [8.874, 2.598, 22.83], [4.877, 6.091, 24.418], [2.212, 0.844, 23.31], [3.625, 2.6, 22.831], [9.265, 6.045, 20.823], [7.467, 7.842, 23.312], [3.339, 2.65, 20.614], [1.096, 6.092, 23.021], [4.42, 8.076, 15.296], [7.308, 3.865, 17.369], [7.733, 7.822, 21.103], [8.968, 2.588, 20.625], [8.832, 4.35, 24.788], [3.628, 9.59, 22.825], [1.095, 2.593, 23.021], [2.296, 0.809, 21.178], [5.576, 6.353, 20.352], [2.487, 4.438, 21.234], [2.162, 2.482, 19.085], [0.92, 0.985, 19.305], [5.938, 0.733, 17.562], [10.127, 9.592, 24.417], [3.632, 6.007, 20.616], [0.777, 7.84, 24.838], [0.771, 0.844, 24.839], [4.877, 2.593, 24.417], [4.723, 1.124, 20.42], [0.775, 4.34, 24.838], [8.124, 5.946, 19.115], [3.584, 7.843, 24.78], [3.633, 9.718, 20.719], [10.126, 2.593, 24.415], [6.572, 7.769, 19.211], [7.792, 1.938, 15.135], [6.432, 0.594, 19.545], [6.351, 9.591, 23.018], [8.874, 6.095, 22.829], [6.063, 0.416, 13.574], [5.35, 2.757, 14.85], [9.254, 8.034, 14.197], [1.884, 5.783, 16.221], [1.302, 0.186, 17.227], [5.984, 6.007, 17.899], [9.796, 2.182, 18.623], [2.416, 8.564, 17.065], [8.604, 10.496, 13.578], [9.592, 9.155, 17.079], [2.495, 2.929, 15.491], [0.939, 4.397, 15.395], [10.382, 9.623, 18.995], [4.563, 5.382, 15.701], [5.379, 10.061, 15.974], [1.914, 3.009, 11.752], [4.16, 3.879, 14.154], [3.894, 6.972, 16.818], [7.057, 9.439, 15.72], [7.211, 2.535, 19.477], [7.836, 9.497, 19.097], [0.243, 9.933, 14.996], [7.987, 3.566, 10.587], [8.441, 2.331, 11.184], [7.824, 5.762, 16.903], [5.194, 8.493, 17.688], [0.052, 2.378, 15.528], [2.182, 9.685, 17.726], [2.617, 4.863, 13.768]]}, "structure_after_r2SCAN": {"cell_angstrom": [10.5, 10.5, 30.0], "elements": "Si Si O O Si O O Si O Si Si Si O O O O Si Si O O O O Si O O O O O Si O Si O O O O O Si O Si O Si O O O O O O O O O Si O Si Si Si Si O Si O O O O O Si Si O O O O O O Si O O O O O O Hf O O O O O Hf O O Hf O Hf O O Hf O O O Hf Hf O Hf Hf O O Hf O O O O Hf Hf O Hf Hf Hf O O O O Hf O O O O O O O Hf O Hf Hf O O Hf O O O O Hf Hf Hf O Hf O O O O O O O O O O O U O U O O U O U U O O O O O B U O O B O", "tags": "10011110111001011101001010100101101010011100011111101000111000010011101011221221211222222111112112122221121222212121111222111111212221212121112211111111111111111111111111111", "positions_angstrom": [[8.804, 6.366, 13.76], [10.06, 7.42, 6.257], [2.42, 7.739, 7.395], [3.792, 8.237, 9.734], [9.7, 9.414, 13.582], [0.587, 3.409, 9.399], [6.281, 5.496, 10.143], [6.4, 3.985, 6.803], [5.916, 0.143, 10.78], [2.386, 1.43, 11.908], [7.463, 1.128, 13.629], [7.18, 6.887, 5.95], [9.618, 8.591, 7.309], [4.01, 1.411, 12.183], [2.889, 2.609, 8.319], [0.702, 9.306, 9.638], [0.43, 3.383, 11.008], [7.57, 4.675, 9.559], [6.654, 5.325, 5.861], [0.174, 4.917, 11.432], [2.307, 5.9, 5.6], [6.117, 7.909, 5.22], [4.959, 5.189, 11.006], [0.992, 3.598, 6.793], [4.047, 4.318, 9.982], [8.722, 7.001, 5.391], [10.193, 7.384, 10.869], [6.251, 1.048, 8.367], [8.091, 9.01, 7.673], [9.97, 7.26, 16.839], [3.432, 8.661, 8.245], [2.099, 0.63, 10.566], [1.792, 0.895, 13.311], [0.709, 1.144, 8.241], [5.1, 4.312, 12.371], [4.889, 4.062, 7.373], [9.527, 5.964, 11.006], [2.571, 5.163, 8.074], [4.986, 8.916, 5.845], [2.088, 8.055, 11.658], [1.534, 0.085, 9.139], [0.045, 9.508, 12.24], [0.806, 8.001, 5.353], [0.138, 6.085, 7.018], [6.625, 2.439, 6.222], [7.56, 2.137, 12.426], [8.246, 1.22, 10.273], [8.443, 6.069, 12.238], [9.807, 2.412, 11.588], [8.811, 5.712, 9.606], [3.659, 8.012, 11.313], [2.778, 10.134, 8.238], [0.676, 8.587, 11.081], [1.266, 2.675, 8.128], [3.678, 4.028, 8.44], [6.469, 0.862, 6.742], [4.314, 6.573, 11.583], [5.079, 0.152, 12.124], [7.611, 5.94, 14.781], [7.447, 4.266, 8.002], [7.717, 10.283, 6.686], [4.834, 8.659, 7.451], [3.55, 8.438, 5.158], [7.058, 0.392, 9.646], [1.484, 5.181, 6.848], [7.299, 7.582, 7.436], [3.111, 6.103, 18.476], [7.723, 9.48, 9.168], [10.101, 5.459, 14.2], [5.354, 0.035, 5.817], [4.334, 9.208, 12.209], [2.321, 7.546, 5.78], [2.355, 9.65, 18.868], [7.29, 4.092, 21.046], [3.287, 4.051, 24.663], [5.733, 7.545, 24.71], [7.381, 0.44, 21.062], [6.052, 5.793, 22.898], [7.169, 0.545, 23.178], [4.388, 3.706, 19.732], [3.332, 5.79, 22.702], [9.88, 0.581, 20.754], [2.604, 7.544, 20.965], [8.586, 9.293, 22.701], [7.17, 4.044, 23.184], [8.54, 7.545, 24.659], [3.286, 0.546, 24.653], [1.921, 7.542, 23.18], [5.728, 0.541, 24.703], [8.705, 2.305, 16.73], [5.192, 8.946, 20.015], [8.727, 0.178, 16.884], [8.916, 9.13, 20.593], [7.525, 7.486, 17.16], [8.534, 0.547, 24.655], [9.507, 4.3, 16.597], [1.496, 0.802, 15.234], [9.834, 5.793, 24.287], [10.017, 7.431, 20.695], [1.921, 4.044, 23.184], [4.586, 9.291, 24.282], [6.051, 2.295, 22.896], [0.806, 9.294, 22.9], [6.218, 4.191, 19.333], [3.431, 0.091, 15.648], [5.731, 4.04, 24.714], [9.82, 3.963, 20.559], [8.58, 2.298, 22.702], [4.583, 5.792, 24.29], [1.918, 0.545, 23.182], [3.331, 2.301, 22.704], [9.012, 5.755, 20.727], [7.172, 7.543, 23.184], [3.092, 2.366, 20.487], [0.802, 5.792, 22.893], [4.292, 7.842, 15.181], [7.154, 3.674, 17.21], [7.462, 7.533, 20.978], [8.709, 2.298, 20.512], [8.538, 4.051, 24.66], [3.334, 9.291, 22.698], [0.801, 2.294, 22.893], [2.017, 0.512, 21.038], [5.332, 6.042, 20.223], [2.234, 4.147, 21.091], [1.944, 2.156, 18.948], [0.705, 0.669, 19.221], [5.698, 0.426, 17.424], [9.833, 9.292, 24.289], [3.38, 5.719, 20.493], [0.483, 7.541, 24.71], [0.477, 0.545, 24.711], [4.583, 2.294, 24.289], [4.458, 0.826, 20.299], [0.481, 4.041, 24.71], [7.895, 5.692, 18.997], [3.29, 7.544, 24.652], [3.367, 9.418, 20.605], [9.832, 2.294, 24.287], [6.308, 7.506, 19.139], [7.671, 1.77, 15.098], [6.166, 0.322, 19.42], [6.057, 9.292, 22.89], [8.58, 5.795, 22.701], [5.952, 0.33, 13.519], [5.22, 2.624, 14.761], [9.165, 7.928, 14.017], [1.704, 5.524, 16.221], [1.095, -0.068, 17.132], [5.765, 5.756, 17.755], [9.614, 1.929, 18.55], [2.192, 8.309, 16.869], [8.451, 10.37, 13.449], [9.344, 8.952, 16.916], [2.339, 2.772, 15.468], [0.779, 4.184, 15.289], [10.125, 9.315, 18.835], [4.388, 5.158, 15.521], [5.208, 9.809, 15.794], [1.868, 2.943, 11.701], [3.99, 3.678, 14.03], [3.72, 6.725, 16.701], [6.91, 9.228, 15.57], [6.995, 2.245, 19.272], [7.578, 9.229, 18.992], [0.072, 9.816, 14.901], [7.907, 3.528, 10.58], [8.376, 2.316, 11.202], [7.69, 5.579, 16.828], [4.972, 8.247, 17.542], [-0.091, 2.192, 15.479], [1.944, 9.388, 17.591], [2.382, 4.656, 13.725]]}, "run_times": ["melt and quench of 2 cells with the learned potential PET-MAD, 64 runs (173 atoms): 2,401 to 6,276 s each on 4 vCPUs (AMD EPYC, Intel Xeon).", "r²SCAN relaxation, 126 runs (173 atoms): 574 to 7,458 s each on 16 vCPUs (AMD EPYC, Intel Xeon).", "HSE06 single point, 4 runs (173 atoms): 693 to 2,666 s each on 16 vCPUs (AMD EPYC, Intel Xeon)."]}